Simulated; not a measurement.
{"formula": "Ni2VAl", "space_group": "Fm-3m", "property": "shifts of the vibrations at Γ with pressure", "method": {"name": "harmonic modes at Γ, from force constants by perturbation theory in r²SCAN, in cells with 2% less and more volume, with the shape and atoms relaxed", "program": "The DFT code, with our own scripts for the modes and their slopes", "known_error": "In our only test on a metal, Sb, the slope was nearly twice the measured one, while in 14 insulators without moments, half of 62 measured slopes, all under 10 cm⁻¹ per GPa, were met within 0.4."}, "notes": ["A Grüneisen parameter is −d ln ν/d ln V, and a slope is that times the frequency over the bulk modulus, both at zero pressure and 0 K.", "In our tests, two codes' Grüneisen parameters differed by up to 0.15 for lines above 170 cm⁻¹, and mostly by up to 0.4 for those from 90 to 150, and none under 90 was compared. For a line near 90 cm⁻¹ that pressure softens fast, they were −5.9 and −4.4.", "In our tests on 20 non-magnetic metals in r²SCAN, 1.5 times the k-points along each axis changed the highest line's Grüneisen parameter by 3% or less in 18, and by 10 and 14% in the other two.", "The k-points can move a metal's low modes far: in our tests a denser mesh raised one by half in one metal, and made a large imaginary one real in another."], "caution": "Some of these results are doubtful; see the notes after them.", "values": {"highest_mode_slope_cm-1_per_GPa": 2.9, "highest_mode_gruneisen_parameter": 1.69, "least_gruneisen_parameter_of_modes_from_50_cm-1": 1.69, "modes": [{"frequency_cm-1": 126, "symmetry": "T2g", "allowed_in": "Raman", "gruneisen_parameter": 3.6, "slope_cm-1_per_GPa": 2.3, "kinetic_energy_and_motion": "Ni 100%"}, {"frequency_cm-1": 216, "symmetry": "T1u", "allowed_in": "infrared", "gruneisen_parameter": 2.41, "slope_cm-1_per_GPa": 2.6, "kinetic_energy_and_motion": "V 66%, Ni 33%"}, {"frequency_cm-1": 340, "symmetry": "T1u", "allowed_in": "infrared", "gruneisen_parameter": 1.69, "slope_cm-1_per_GPa": 2.9, "kinetic_energy_and_motion": "Al 85%"}], "bulk_modulus_GPa": 200}, "structure": {"cell": {"a": 5.748}, "sites": [["Ni", "8c", 0.25, 0.25, 0.25], ["V", "4a", 0, 0, 0], ["Al", "4b", 0.5, 0.5, 0.5]], "relaxed_in": "r²SCAN", "starting_structure": "a calculated one from the Materials Project"}, "ground_state": {"method": "r²SCAN", "program": "dft", "energy_above_hull_meV_per_atom": 40, "magnetic_order": "none"}, "notes_on_the_results": {"notes": ["If it's really a metal, free electrons largely hide the infrared lines.", "A separate calculation of its harmonic spectrum, by frozen waves, found no imaginary mode at its own wavevectors."]}, "run_times": {"this_property": ["r²SCAN relaxation in a fixed cell, 3 runs (4 atoms, 16×16×16 k-mesh, 1 step): 7 to 8 s each on 4 vCPUs (AMD EPYC), summing to 23 s.", "r²SCAN DFPT Γ-point phonons with their ground state, 3 runs (4 atoms, 16×16×16 k-mesh): 2.2 to 4.8 min each on 16 vCPUs (AMD EPYC), summing to 9.3 min.", "Together these used 2.5 vCPU-hours."]}}